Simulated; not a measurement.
{"formula": "Mg2TeSe", "space_group": "P3m1", "property": "point defect", "of": {"defect": "F on Se's site"}, "method": {"name": "HSE06 supercell at one k-point, with the atoms held where r²SCAN+rVV10 left them after a search in PBEsol, and corrected for its size", "program": "VASP 6.6.1, with our DFT code for the band gap and the permittivities, and pydefect 0.10.1 for the correction"}, "notes": ["Charges from +1 to −1 were calculated, in a supercell of 48 atoms whose images lie 11.3 Å apart. There, at one mean-value k-point, away from Γ, VASP relaxed eleven defect structures with PBEsol, and then, with r²SCAN+rVV10, the best at each charge that the defect held. A relaxation stops, often at its first step in the second functional, once it is predicted to gain under 4 meV more in the first or 8 meV in the second, and that gain is counted. One that runs out of steps may have up to 50 meV left. The size correction (after Kumagai and Oba) uses a static permittivity of 7.0 to 7.5 by axis.", "Only the nearest neighbours are listed, so longer bonds may be left out.", "The remaining notes are on the crystal's structure and ground state.", "The gap in r²SCAN+rVV10 is typically 20 to 30% too narrow, by our tests.", "With spin–orbit coupling a gap in r²SCAN+rVV10 is usually too narrow, so it needn't be nearer the real one than the gap without."], "caution": "Some of these results are doubtful; see the notes after them.", "values": {"host_band_gap_eV": 2.67, "stable_charges": [1, -1], "transition_levels": [{"charges": "+1/-1", "above_valence_band_eV": 2.31, "below_conduction_band_eV": 0.35}]}, "structure": {"cell": {"a": 4.38, "c": 7.116}, "sites": [["Mg", "1a", 0, 0, 0], ["Mg", "1b", "1/3", "2/3", 0.4598], ["Te", "1a", 0, 0, 0.6073], ["Se", "1b", "1/3", "2/3", 0.0989]], "relaxed_in": "r²SCAN+rVV10", "starting_structure": "a calculated one from the Alexandria database"}, "ground_state": {"method": "r²SCAN+rVV10", "program": "our DFT code", "energy_above_hull_meV_per_atom": 35, "magnetic_order": "none"}, "notes_on_the_results": {"notes": ["VASP then ran HSE06 on three of the defect's structures and on the perfect cell, with the atoms held. Those are the states that were stable in r²SCAN or might become so, and the hybrid hasn't tested any other charge. The valence-band top is the perfect cell's highest level, moved by r²SCAN's step from its k-point to the true top, and the gap of 2.7 eV is HSE06's by our DFT code. These values leave out spin–orbit coupling, which narrows the ground state's gap by 0.26 eV.", "As the Fermi level rises through the gap, the defect's charge goes from +1 to −1. (+1/−1) lies 2.31 eV above the valence-band top and 0.35 eV below the conduction-band bottom. It takes more than one electron at once (negative U), and there the charge 0 lies 0.11 eV higher.", "Counting from the valence-band top, the study from r²SCAN+rVV10's energies, in the same gap, has (+1/0) at 2.23 eV; (0/−1) at 2.24 eV.", "At a charge of +1, it has 2 Mg at 1.92 Å, where Se had 4 Mg at 2.57 to 2.63 Å (of which 2 Mg are now 4.09 to 4.16 Å away), and lies 1.0 Å off the site, and 2 Mg atoms have moved 0.8 Å away from the defect's site. At a charge of −1, it has 3 Mg at 2.00 to 2.22 Å, where Se had 4 Mg at 2.57 to 2.63 Å (of which 1 Mg is now 3.69 Å away), and lies 1.3 Å off the site, and one Mg atom has moved 0.8 Å towards the defect's site.", "HSE06 often makes so wide a gap too narrow, by a few tenths of an eV or, in the widest, by over 2 eV, so levels may lie further from one edge or both than is given, and one just inside the true gap may be missed.", "The remaining notes are on the crystal's structure and ground state.", "Another structure of this formula, one from Alexandria in space group I-42d, lies 12 meV per atom below the crystal."], "on_the_method": {"known_error": "Twenty donors' levels were 0.13 eV from measured ones on average, but the eight deeper than 0.1 eV were 0.3 off and the worst 1.2."}}, "run_times": {"this_property": ["Our DFT code, r²SCAN single point, 2 runs (4 atoms): 6 s (108 k-points) and 11 s (450 k-points) on 4 vCPUs (AMD EPYC).", "Our DFT code, r²SCAN single point with band energies, 2 runs (4 atoms, 108 k-points): 6 s (bands at 7 k-points) and 11 s (bands at 68 k-points) on 4 vCPUs (AMD EPYC).", "Our DFT code, HSE06 single point (4 atoms, 108 k-points): 12 s on 16 vCPUs (AMD EPYC).", "Our DFT code, r²SCAN single point with band energies (4 atoms, 196 k-points, bands at 4 k-points): 8 s on 4 vCPUs (Intel Xeon).", "Our DFT code, r²SCAN DFPT Γ-point phonons, permittivity and Born charges with their ground state (4 atoms, 144 k-points, further k-points of its own for the field's response): 42 s on 4 vCPUs (AMD EPYC).", "pydefect, finite-size charge corrections, 12 runs: 2 s each on 4 vCPUs, summing to 24 s.", "Its runs, timed or not, include those on the perfect crystal, and the semilocal search for the defect's structures."]}}